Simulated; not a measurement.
{"formula": "NaFe3(CO3)4", "space_group": "R32", "property": "relaxed structure and formation energy", "method": {"name": "r²SCAN+U (U = 2.5 eV on Fe)", "program": "dft", "known_error": "On oxides and halides with a U in our tests, it missed measured formation enthalpies by 0.03 eV per atom and volumes by 1% on average. Its competing phases and elements may have used any of our builds. Put on one zero, their energies agreed within 0.13 meV per atom in nine of ten, but about one magnetic run in fifty ended in another state."}, "notes": ["A learned potential took the relaxation's first steps, and DFT finished it. No distortion of lower symmetry was looked for, except any that an order of spins or orbitals brings, so the crystal may be unstable against one.", "The hull is built from a list of measured and predicted phases of these elements, in the same method. Most of those were relaxed by a learned potential and then loosely by DFT, which in a few left the potential's cell as it was.", "The energies of the metals with a U, and of O₂, F₂ and Cl₂, each have a shift that is fitted to measured formation enthalpies.", "The states at the Fermi level are averaged over about 0.1 eV.", "A label such as C1 counts that element's sites, in the structure's order.", "The formation energy is relative to bcc Na, Fe's fitted energy, graphite and O₂'s fitted energy.", "Our list of phases has no other structure of this formula, so none was compared.", "r²SCAN+U can choose the wrong magnetic order, or give one to a crystal that really has none."], "caution": "Some of these results are doubtful; see the notes after them.", "values": {"formation_energy_eV_per_atom": -1.647, "energy_above_hull_meV_per_atom": 29, "band_gap_eV": 0.0, "states_at_fermi_level_per_eV_per_atom": 0.43, "unenhanced_sommerfeld_coefficient_mJ_per_K2_per_mol_of_atoms": 1.01, "density_g_per_cm3": 3.47, "volume_Å3_per_atom": 10.31, "magnetic_order": "antiferromagnetic", "kind_of_order_is_decided_in_this_method": false, "net_moment_μB_per_formula_unit": 0.0, "dimensions_of_bonding": 3, "is_polar": false, "nearest_neighbours_Å": {"C–O": 1.27, "Fe–O": 2.03, "Na–O": 2.43}, "neighbours": {"Na": "6 O at 2.43 Å [NaO₆ trigonal prism; 6 more O at 3.17 Å]", "Fe": "6 O (2 at 2.03 and 4 at 2.12 Å) [FeO₆ octahedron, angles 76 to 100°]", "C1 and C2": "3 O at 1.27 to 1.30 Å", "O1 and O2": "1 C at 1.28 to 1.30 Å and 2 Fe at 2.12 Å", "O3": "1 C at 1.27 Å, 1 Fe at 2.03 Å (C–O–Fe 134°) and 1 Na at 2.43 Å"}, "shortest_distances_of_other_pairs_Å": {"Fe–Fe": 3.34, "Na–Fe": 3.82}, "lowest_mixture_of_other_formulas": [{"formula": "FeCO3", "space_group": "C2/c", "share_of_atoms": 0.5, "formation_energy_eV_per_atom": -1.61, "structure_is_from": "the Materials Project"}, {"formula": "NaFe(CO3)2", "space_group": "R-3", "share_of_atoms": 0.5, "formation_energy_eV_per_atom": -1.742, "structure_is_from": "Alexandria"}], "energy_above_that_mixture_meV_per_atom": 29}, "structure": {"cell": {"a": 9.534, "c": 7.857}, "sites": [["Na", "3a", 0, 0, 0], ["Fe", "9d", 0.5407, 0, 0], ["C", "3b", 0, 0, 0.5], ["C", "9e", 0.4566, 0, 0.5], ["O", "9e", 0.5932, 0, 0.5], ["O", "9e", 0.8655, 0, 0.5], ["O", "18f", 0.0071, 0.206, 0.1879]], "relaxed_in": "r²SCAN+U (U = 2.5 eV on Fe)", "before_relaxation": {"source": "a calculated one from the Alexandria database", "space_group": "R32", "cell": {"a": 9.639, "c": 7.991}, "sites": [["Na", "3a", 0, 0, 0], ["Fe", "9d", 0.5409, 0, 0], ["C", "3b", 0, 0, 0.5], ["C", "9e", 0.457, 0, 0.5], ["O", "9e", 0.5936, 0, 0.5], ["O", "9e", 0.8656, 0, 0.5], ["O", "18f", 0.0064, 0.2057, 0.1896]]}}, "notes_on_the_results": {"notes": ["Through its 6 O, Na shares corners with 6 Fe and 6 C. Through its 6 O, Fe shares edges with 2 Fe, and corners with 2 Na and 6 C. Through its 3 O, C1 shares corners with 6 Fe. Through its 3 O, C2 shares corners with 2 Na and 4 Fe.", "The relaxed crystal is itself among the listed phases, one from Alexandria.", "The magnetic order is undecided, since the lowest states are too close to rank with confidence.", "Occupations of the d shells' natural orbitals, out of 1 for each spin, with U = 2.5 eV on Fe: Fe, majority 1.00 × 3, 0.99 × 2 and minority 0.69, 0.14, 0.11, 0.04, 0.03.", "The electrons with a U may settle in several states, and this is the lowest that a search found in this cell.", "Any gap is under 0.05 eV. Its Fermi level lies about 0.2 eV above a gap of about 1.1 eV, with 4 electrons between them for every 40 atoms, and less than 0.1 eV below a gap of about 2.1 eV, with 2 holes between them for every 40 atoms. A functional without exact exchange, or a high symmetry, can spread out a carrier that the real crystal traps.", "The crystal comes out as a metal with its U, which suits insulators: a U favours moments, and an order of charges or orbitals that would open a gap can be missed."]}, "run_times": {"relaxation_and_ground_state": ["The learned potential PET-OMat, first guess at the structure, which DFT may not use (20 atoms): 10 s on 4 vCPUs (Intel Xeon).", "r²SCAN+U single point, 6 runs: from 25 s (20 atoms, 180 k-points, light settings) to 72 s (40 atoms, 12 k-points, spin-polarised, light settings) on 4 vCPUs (Intel Xeon), summing to 4.0 min.", "r²SCAN+U single point, 13 runs (spin-polarised): from 14 s (20 atoms, 160 k-points, light settings) to 5.4 min (40 atoms, 256 k-points) on 16 vCPUs (Intel Xeon), summing to 18 min.", "r²SCAN+U search for the lowest filling of the orbitals, 2 runs (spin-polarised, light settings): 1.8 min (40 atoms, 6 k-points) and 8.6 min (20 atoms, 3×3×3 k-mesh) on 4 vCPUs (Intel Xeon).", "r²SCAN+U relaxation (20 atoms, 176 k-points, spin-polarised, 6 steps): 29 s on 16 vCPUs (Intel Xeon).", "r²SCAN+U single point with band energies (40 atoms, 256 k-points, bands at 196 k-points, spin-polarised): 4.7 min on 16 vCPUs (Intel Xeon).", "Together these used 7.2 vCPU-hours."]}}